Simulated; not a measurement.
{"formula": "MgInGaO4", "space_group": "R3m", "property": "band gap", "method": {"name": "HSE06, without phonons or spin–orbit coupling, but for the values that name the coupling", "program": "dft", "known_error": "In our tests on 31 oxides and halides of Zn, Cd, Ga, In, Ge, Sn or Sb, HSE06's gap was nearly always narrower than the measured one, by 0.55 eV on average."}, "notes": ["Coordinates of k are in the reciprocal axes of the conventional cell."], "structure": {"cell": {"a": 3.337, "c": 25.276}, "sites": [["Mg", "3a", 0, 0, 0], ["In", "3a", 0, 0, 0.2136], ["Ga", "3a", 0, 0, 0.4279], ["O", "3a", 0, 0, 0.0917], ["O", "3a", 0, 0, 0.3507], ["O", "3a", 0, 0, 0.504], ["O", "3a", 0, 0, 0.9212]], "relaxed_in": "r²SCAN", "starting_structure": "a calculated one, made by putting other elements into a structure from the Materials Project or the Crystallography Open Database and relaxing it with the learned potential PET-OMat"}, "values": {"band_gap_eV": 3.75, "gap_type": "indirect", "valence_top_at": "zone-boundary point k = (0, 0.5, 1)", "conduction_bottom_at": "Γ", "least_direct_gap_eV": 3.91, "least_direct_gap_at": "Γ", "band_gap_with_spin_orbit_eV": 3.75}, "ground_state": {"method": "r²SCAN", "program": "dft", "energy_above_hull_meV_per_atom": 30, "band_gap_eV": 2.76, "magnetic_order": "none"}, "notes_on_the_results": {"notes": ["Spin–orbit coupling doesn't change the gap in r²SCAN on this structure, and so is taken not to change HSE06's."]}, "run_times": {"this_property": ["HSE06 single point with band energies (7 atoms, 121 k-points, bands at 6 k-points): 22 s on 16 vCPUs (AMD EPYC).", "r²SCAN+SOC single point with band energies (7 atoms, 121 k-points, with a search for the band edges over many further k-points): 11 s on 16 vCPUs (AMD EPYC).", "Together these used 8.8 vCPU-minutes.", "Of these, the runs added for a study of the band edges with spin–orbit coupling (methods run: r²SCAN+SOC) used 2.9 vCPU-minutes.", "A calculation may also rest on runs that weren't added for it."]}}